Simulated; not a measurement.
{"formula": "C2H8NNaO6P2", "space_group": "P-1", "property": "point defect", "of": {"defect": "P vacancy", "site_is_one_of": [["P", "2i", 0.3483, 0.9878, 0.7675], ["P", "2i", 0.4044, 0.3437, 0.6532]]}, "method": {"name": "r²SCAN+rVV10 supercell at one k-point, searched from several starting structures in PBEsol, corrected for its size, and set against HSE06's band edges", "program": "VASP 6.6.1, with our DFT code for the band edges and the permittivity, and pydefect 0.10.1 for the correction"}, "notes": ["Charges from +1 to −3 were calculated, in a supercell of 120 atoms whose images lie 10.5 Å apart. There, at one mean-value k-point, away from Γ, VASP relaxed 17 defect structures with PBEsol, and then, with r²SCAN+rVV10, the best at each charge that the defect held. A relaxation stops, often at its first step in the second functional, once it is predicted to gain under 4 meV more in the first or 8 meV in the second, and that gain is counted. One that runs out of steps may have up to 50 meV left. The size correction (after Kumagai and Oba) uses a static permittivity of 3.8 to 5.0 by axis.", "Only the nearest neighbours are listed, so longer bonds may be left out.", "The remaining notes are on the crystal's structure and ground state.", "The gap in r²SCAN+rVV10 is typically 20 to 30% too narrow, by our tests."], "caution": "Some of these results are doubtful; see the notes after them.", "values": {"stable_charges": null, "transition_levels": null, "formation_energy_with_fermi_level_at_valence_band_top_eV": null, "formation_energy_with_fermi_level_in_mid_gap_eV": null}, "structure": {"cell": {"a": 5.502, "b": 7.965, "c": 8.99, "alpha": 98.56, "beta": 101.96, "gamma": 101.45}, "sites": [["Na", "2i", 0.0506, 0.3711, 0.3499], ["C", "2i", 0.2536, 0.1966, 0.7687], ["C", "2i", 0.3002, 0.2928, 0.9362], ["P", "2i", 0.3483, 0.9878, 0.7675], ["P", "2i", 0.4044, 0.3437, 0.6532], ["O", "2i", 0.1703, 0.8855, 0.8591], ["O", "2i", 0.2413, 0.4721, 0.6332], ["O", "2i", 0.2728, 0.8823, 0.6045], ["O", "2i", 0.3138, 0.5941, 0.2754], ["O", "2i", 0.3485, 0.2223, 0.4852], ["O", "2i", 0.3742, 0.9749, 0.1481], ["N", "2i", 0.028, 0.844, 0.3009], ["H", "2i", 0.0824, 0.8962, 0.4183], ["H", "2i", 0.0983, 0.7314, 0.289], ["H", "2i", 0.1316, 0.9254, 0.2441], ["H", "2i", 0.23, 0.4118, 0.9389], ["H", "2i", 0.2014, 0.2111, 1.0031], ["H", "2i", 0.2473, 0.9162, 0.9757], ["H", "2i", 0.4998, 0.188, 0.4549], ["H", "2i", 0.5033, 0.328, 0.9927]], "relaxed_in": "r²SCAN+rVV10", "starting_structure": "a measured one from the Crystallography Open Database"}, "ground_state": {"method": "r²SCAN+rVV10", "program": "our DFT code", "energy_above_hull_meV_per_atom": 82, "magnetic_order": "none"}, "notes_on_the_results": {"notes": ["The band edges are HSE06's, by our DFT code, 7.2 eV apart. Aligned by the mean electrostatic potential, HSE06's valence-band top lies 0.71 eV below r²SCAN+rVV10's, and its conduction-band bottom 0.42 eV above r²SCAN+rVV10's, whose gap is 6.10 eV with the supercell's settings. Unless it is said below, a deep level stays put while those edges move, so its depth changes by that edge's shift.", "The defect's levels aren't settled, since at a charge of −1 a run didn't finish or didn't settle, and at a charge of +1 the whole cell rearranged. Started from the same rearrangement, the perfect supercell gains nothing that matters in PBEsol, so the rearrangement is the defect's own, and reaches too far for this cell.", "The study goes on without counting those runs of the defect, so none of the numbers below is settled. As the Fermi level rises through the gap, the defect's charge goes from +1 to 0, then −1, then −2, then −3. (+1/0) lies 1.89 eV above the valence-band top and 5.34 eV below the conduction-band bottom. (0/−1) lies 2.09 eV above the valence-band top and 5.13 eV below the conduction-band bottom. (−1/−2) lies 3.14 eV above the valence-band top and 4.09 eV below the conduction-band bottom. (−2/−3) lies 4.08 eV above the valence-band top and 3.15 eV below the conduction-band bottom.", "At a charge of −1, one H atom nearby moves 2.1 Å, into the empty site, and then has 1 O at 1.08 Å, and 5 atoms have between them formed 1 H–O bond of 1.01 Å, 1 C–O bond of 1.42 Å and 1 O–O bond of 1.47 Å. At a charge of −2, with one unpaired electron and 59% of the atoms' spin on one N, one H atom nearby moves 1.9 Å towards the site, and then has 1 N at 1.10 Å, while 3 other H atoms move 1.0 to 1.7 Å, and 6 atoms have between them formed 2 H–O bonds of 0.97 to 1.02 Å and 1 C–O bond of 1.39 Å. At a charge of 0, with one unpaired electron and 57% of the atoms' spin on one N and one C, one H atom nearby moves 2.0 Å, into the empty site, and then has 1 O at 1.04 Å, and 5 atoms have between them formed 1 H–O bond of 0.98 Å, 1 C–O bond of 1.42 Å and 1 O–O bond of 1.47 Å. At a charge of +1, one O atom nearby moves 1.4 Å, into the empty site, and then has 1 C at 1.44 Å and 1 O at 1.46 Å, while one other O atom moves 1.2 Å towards the site, and 4 atoms have between them formed 1 C–O bond of 1.44 Å and 2 O–O bonds of 1.45 Å. At a charge of −3, one H atom nearby moves 2.1 Å, and then has 1 O at 1.01 Å, while 2 other H atoms move 1.2 to 1.6 Å towards the site, and 6 atoms have between them formed 2 H–O bonds of 1.00 Å and 1 C–O bond of 1.43 Å.", "Formation energy, not settled: 5.55 eV with the Fermi level in mid-gap (5.65 eV at the valence-band top and −4.82 eV at the conduction-band bottom), with a chemical potential, counted from the element at 0 K, of −1.08 eV for P, in equilibrium with elemental C, solid CH₄ from the Materials Project, solid NaPO₃ from the Materials Project, solid (NH₄)₄P₄O₁₂ from the Materials Project, solid (NH₄)₂HPO₄ from the Materials Project and solid Na₂H₂P₂O₇ from the Materials Project. By these energies the crystal can't form from H₂, N₂ and O₂ at 1000 K and 1 bar (−0.71 eV for H, −1.03 eV for N and −1.10 eV for O), so, of the growths that its competing phases allow, the one that needs the least of those gases is taken, whether or not it is the best. Under the conditions that favour it least, it costs 1.08 eV more. Where the energy is below zero, the defect would form until it had moved the Fermi level. These energies put the crystal 82 meV per atom above its competing phases of other formulas, so it is taken as level with them, which narrows the chemical potentials' range or fixes them.", "At a charge of −3 the defect can capture a hole from the valence-band top, which frees 4.08 eV. Its luminescence isn't settled, since its levels aren't, so these numbers are only for information. The atoms then move, by 4.0 amu^½ Å in mass-weighted distance, and give 1.20 eV to phonons, so the emission peaks at 2.88 eV. Of that relaxation, 0.38 eV is the correction for the cell's size, mostly for the ions' polarisation beyond it. The motion and its forces are only those within the cell. By the forces that set off that motion, the phonons' mean energy is 76 meV, and so the Huang–Rhys factor is 16. That makes the band 0.71 eV wide at half its height in the cold, and 0.75 eV at 300 K. The two states' parabolas cross 1.7 eV up, which is the classical barrier to capture without light. Any error in HSE06's gap passes into these energies.", "At a charge of +1 and −1 at least one starting structure didn't settle, or rearranged the whole cell, and is left out. It didn't settle on every site, so a lower one may have been missed.", "These further numbers aren't settled. Another state at a charge of +1 isn't counted, since the whole cell rearranged. If it is counted, then by r²SCAN+rVV10's own states, at +1, 0, −1, −2 and −3, (+1/−1) lies 2.49 eV above the valence-band top."], "on_the_method": {"known_error": "This sort of defect wasn't checked systematically, but donors' levels deeper than 0.1 eV were 0.4 eV from measured ones on average, and anion vacancies' 0.6 eV; formation energies were 0.5 eV off for Schottky and Frenkel pairs, nearly all in halides, and a like calculation of neutral oxygen vacancies was 0.8 eV off."}}, "run_times": {"this_property": ["Our DFT code, r²SCAN single point, 2 runs (40 atoms): 6 s (24 k-points) and 15 s (112 k-points) on 16 vCPUs (AMD EPYC).", "Our DFT code, r²SCAN single point with band energies, 2 runs (40 atoms, 24 k-points): 11 s (bands at 15 k-points) and 19 s (bands at 112 k-points) on 16 vCPUs (AMD EPYC).", "Our DFT code, HSE06 single point with band energies (40 atoms, 16 k-points, bands at 1 k-point): 1.8 min on 16 vCPUs (AMD EPYC).", "Our DFT code, r²SCAN single point with band energies (40 atoms, 72 k-points, bands at 4 k-points): 13 s on 16 vCPUs (AMD EPYC).", "Our DFT code, r²SCAN DFPT Γ-point phonons, permittivity and Born charges with their ground state (40 atoms, 24 k-points, further k-points of its own for the field's response): 93 s on 16 vCPUs (AMD EPYC).", "pydefect, finite-size charge corrections, 28 runs: 2 to 4 s each on 4 vCPUs (AMD EPYC), summing to 78 s.", "Its runs, timed or not, include those on the perfect crystal, and any on an element, but not those behind its hull of competing phases."]}}